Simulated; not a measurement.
{"formula": "Ta2V3Si", "space_group": "P6_3/mmc", "property": "Raman spectrum", "method": {"name": "harmonic modes at Γ, from force constants by perturbation theory in r²SCAN", "program": "The DFT code, with our own scripts for the modes and their symmetries", "known_error": "In our tests on 8 metals, half of 23 measured Raman lines were met within 2.1%, but three were 13 to 15% off."}, "notes": ["The lines' areas aren't calculated.", "The k-points can move a metal's low modes far: in our tests a denser mesh raised one by half in one metal, and made a large imaginary one real in another.", "The values leave out spin–orbit coupling."], "caution": "Some of these results are doubtful; see the notes after them.", "values": {"lines_allowed_by_symmetry": 7, "strongest_line_cm-1": null, "strongest_line_percent_of_area": null, "strongest_line_efficiency_1e-9_per_cm_per_sr": null, "total_efficiency_1e-9_per_cm_per_sr": null, "lines": [{"frequency_cm-1": 127, "symmetry": "E2g", "kinetic_energy_and_motion": "Ta 71%, V 29%"}, {"frequency_cm-1": 146, "symmetry": "A1g", "kinetic_energy_and_motion": "Ta 100%"}, {"frequency_cm-1": 146, "symmetry": "E1g", "kinetic_energy_and_motion": "Ta 99%"}, {"frequency_cm-1": 175, "symmetry": "E2g", "kinetic_energy_and_motion": "V 71%, Ta 29%"}, {"frequency_cm-1": 248, "symmetry": "E1g", "kinetic_energy_and_motion": "V 99%"}, {"frequency_cm-1": 250, "symmetry": "E2g", "kinetic_energy_and_motion": "V 100%"}, {"frequency_cm-1": 368, "symmetry": "A1g", "kinetic_energy_and_motion": "V 100%"}], "optical_modes_by_where_symmetry_allows_them": {"Raman": "2A1g + 2E1g + 3E2g", "infrared": "2A2u + 3E1u", "neither Raman nor infrared": "A2g + 2B1g + B1u + 3B2u + 3E2u"}}, "structure": {"cell": {"a": 4.915, "c": 8.349}, "sites": [["Ta", "4f", "1/3", "2/3", 0.0616], ["V", "6h", 0.8292, 0.6584, 0.25], ["Si", "2a", 0, 0, 0]], "relaxed_in": "r²SCAN", "starting_structure": "a calculated one from the Materials Project"}, "ground_state": {"method": "r²SCAN", "program": "dft", "energy_above_hull_meV_per_atom": 36, "magnetic_order": "none"}, "notes_on_the_results": {"notes": ["In r²SCAN the crystal has no gap, so any laser would be in resonance.", "A separate calculation of its harmonic spectrum, by frozen waves, found no imaginary mode at its own wavevectors."]}, "run_times": {"this_property": ["r²SCAN DFPT Γ-point phonons with their ground state (12 atoms, 600 k-points): 13 min on 16 vCPUs (AMD EPYC)."]}}